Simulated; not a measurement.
{"step": "CH3CH2C* → CH3CHC* + H*", "face": "Al₃Ta(110)", "about": "Part of a network of reactions for the thermal atomic layer deposition of Al3Ta on itself. The slab was cut from the crystal at rev-vdW-DF2's lattice (a = 3.846, c = 8.550 Å), and is 8.1 Å thick, with its lowest 57% of atoms held and Al outermost. In rev-vdW-DF2 it had the lowest surface energy of 23 endings of 9 low-index faces that aren't polar, each in its smallest cell, at chemical potentials midway between those of the film's equilibria with its two neighbouring solids. In rev-vdW-DF2's tests of this slab with Cl, CO and an adatom, a finer k-mesh than the energies' moved an energy of adsorption by up to 0.01 eV (0.7%), a wider cell (where the site was the same) by 0.01 eV (0.6%), and more held layers by 0.04 eV (2.3%), where the percentages are of those energies' mean size.", "method": "Plane-wave PAW DFT in our DFT code. rev-vdW-DF2 made the structures and vibrations, from starts that learned potentials proposed, and r²SCAN+rVV10, optB88-vdW and RPBE are single points on those structures. optB88-vdW is close kin to rev-vdW-DF2, so their agreement shows little, and RPBE has no dispersion, so it binds large fragments too weakly. A star marks what is adsorbed. Each fragment is alone in its cell on a clean face, where a film that grows is crowded and rough. Energies are electronic, with no zero-point energy unless they say so. The slab is Al66Ta18, with its lowest 48 atoms held, in a cell of 1.40 nm² by 25 Å, with a dipole correction. Its k-mesh is 2×2 shifted for structures and 3×3 for energies, which are extrapolated from a Gaussian smearing of 0.2 eV. Each energy had a search for lower electronic states. rev-vdW-DF2's also tested for a magnet, and the other methods have spin only where it found one. Wavenumbers are with the slab held still, so by the reduced mass the stretch of a bond to one of its atoms is too low, by up to about half where that atom is much the lighter. Reactants and products are each at their lowest found, and apart, from runs that aren't among those timed here. Atoms count as bonded within 1.22 times the sum of their covalent radii plus 0.1 Å, and hollows of different stacking aren't told apart.", "search": "The learned potential PET-MAD began 18 scans and 40 guesses with the bonds half made, and refined the lowest, which it also tried at 24 other places. Another learned potential climbed from 32 copies of the lowest tops. DFT tried 4 of the lowest paths, and a lower one may exist. Moves between sites and conformers are taken to be faster than the step. One calculator jumped between all these structures, which is the likely cause of any warning on its trajectory's energy.", "known_errors": ["Against 15 barriers of small molecules on Ru, Rh, Ir and NiAl, derived from measurements (three are those of functionals that match molecular beams, one of them RPBE), the mean absolute error was 0.41 eV (46% of the mean size) in rev-vdW-DF2, 0.50 (55%) in r²SCAN+rVV10, 0.35 (39%) in optB88-vdW and 0.16 (18%) in RPBE. On average rev-vdW-DF2 put the 7 from the gas 0.56 eV (77%) too low, the 5 splittings on the surface 0.29 eV (31%) too low and the 3 recombinations 0.28 eV (22%) too high. In rev-vdW-DF2, 29 differences between them of over 0.2 eV (0.87 on average) were 58% off, and 86% had the right sign. So rev-vdW-DF2 missed our pass mark (0.2 eV and 25%, with differences under 50% off and 85% right in sign). RPBE met it. Trends between faces are barely tested. No measured case had a halogen, a precursor or a large ligand, or was on Mo or a silicide.", "A random 162 steps were searched again on PET-MAD alone, about three times as hard and from another seed. In rev-vdW-DF2 its top was over 0.1 eV lower (about 14% of a typical barrier) in 24, and that much higher in 11. Only 10 of the lower ones were converged saddles that lead to the products, and those were at most 0.5 eV lower.", "As a test of the program alone, VASP made r²SCAN+rVV10 single points on the same structures for 1099 steps of smaller fragments without spin. Its barriers differed from our DFT code's by a mean 0.004 eV (0.6% of their mean size), and by at most 0.03."], "outcome": "The top is a saddle that was converged on DFT's forces, with a negative curvature along its mode. DFT relaxations from its two sides gave the structures before and after it. Those could stop at 0.05 eV/Å, so either may be a shelf and no true minimum.", "top_above_the_reactants_eV": {"rev-vdW-DF2": 1.08, "r²SCAN+rVV10": 1.04, "optB88-vdW": 1.12, "RPBE": 1.31, "range": "0.27 eV, 24% of their mean size (0.08 eV without RPBE)"}, "reaction_energy_eV": {"rev-vdW-DF2": 0.46, "r²SCAN+rVV10": 0.44, "optB88-vdW": 0.46, "RPBE": 0.49, "range": "0.05 eV, 11% of their mean size (0.02 eV without RPBE)", "signs": "agree"}, "rates": {"about": "By transition-state theory, at kT/h over the highest in free energy of the top and the two sides, with no tunnelling, diffusion or count of equivalent paths. Where two fragments meet, a constant is per site, and is to be multiplied by both coverages. The adsorbate's atoms vibrate harmonically on a rigid slab, with imaginary modes and those under 50 cm⁻¹ raised to that, which understates the entropy of what is loosely bound.", "°C": [200, 300, 400], "forward": {"rev-vdW-DF2_zero_point_change_to_the_top_eV": -0.15, "rev-vdW-DF2_prefactor_over_the_top_at_300_°C_per_s": "2.1e+12", "log10_rate_constant_per_s": {"rev-vdW-DF2": [2.4, 4.2, 5.4], "r²SCAN+rVV10": [2.8, 4.5, 5.7], "optB88-vdW": [2.0, 3.9, 5.2], "RPBE": [-0.1, 2.1, 3.7], "range": [2.9, 2.4, 2.0], "range_without_RPBE": [0.8, 0.6, 0.5]}}, "backward": {"rev-vdW-DF2_zero_point_change_to_the_top_eV": 0.0, "rev-vdW-DF2_prefactor_over_the_top_at_300_°C_per_s": "3.1e+12", "log10_rate_constant_per_s": {"rev-vdW-DF2": [5.9, 7.1, 7.9], "r²SCAN+rVV10": [6.1, 7.2, 8.0], "optB88-vdW": [5.5, 6.7, 7.6], "RPBE": [3.7, 5.2, 6.3], "range": [2.4, 2.0, 1.7], "range_without_RPBE": [0.6, 0.5, 0.4]}}}, "in_rev-vdW-DF2": {"apart": {"CH3CH2C*": "C to 2 Al and 1 Ta", "CH3CHC*": "C to 2 Al and 1 Ta; C to 1 Al", "H*": "H to 2 Al"}, "along_the_path": {"before": {"eV_against_the_top_on_the_structures_mesh": -1.04, "parting_C2–H4_Å": 1.11, "bonded": "C to 2 Al and 1 Ta"}, "top": {"eV_against_the_top_on_the_structures_mesh": 0.0, "parting_C2–H4_Å": 1.55, "bonded": "C to 2 Al and 1 Ta; C to 1 Ta; H to 1 Al and 1 Ta"}, "after": {"eV_against_the_top_on_the_structures_mesh": -0.12, "parting_C2–H4_Å": 2.21, "bonded": "C to 2 Al and 1 Ta; H to 2 Al and 1 Ta"}}, "at_the_top": {"bonds_to_the_slab_Å": {"C1–Al(s)": [1.92, 1.93], "C1–Ta(s)": [2.45], "C2–Ta(s)": [2.73], "H4–Ta(s)": [1.94], "H4–Al(s)": [2.02]}, "own_bonds_Å": {"C1–C2": 1.41, "C2–H3": 1.11, "C2–C5": 1.51, "C5–H6": 1.1, "C5–H7": 1.1, "C5–H8": 1.1}, "bader_charge_e": "not given, as its basins were doubtful", "work_function_eV": {"clean": 4.01, "with_it": 3.8}, "d_band_centre_of_the_bonded_atoms_when_clean_eV": 0.47, "largest_move_of_a_slab_atom_Å": 0.27, "wavenumbers_cm-1": "668i 109 141 236 272 292 397 446 586 669 909 961 1049 1076 1247 1339 1351 1406 1414 1440 2883 2911 2974 2988", "structure_Å": "C1 0.00 0.00 0.91; C2 -0.03 1.20 1.65; H3 -1.01 1.57 2.00; H4 0.08 2.36 0.63; C5 1.11 1.63 2.55; H6 1.08 2.71 2.79; H7 1.01 1.09 3.51; H8 2.09 1.38 2.11; Ta(s) 0.01 1.44 -1.07; Al(s) 1.55 -0.82 0.13; Al(s) -1.54 -0.82 0.10; Al(s) 1.43 3.69 -0.06"}}, "run_times": ["a search for a fragment's poses with the learned potential PET-MAD (92 atoms): 442 s on 16 vCPUs (Intel Xeon).", "a search for a step's saddles with the learned potential PET-MAD (92 atoms): 1,024 s on 16 vCPUs (AMD EPYC).", "rev-vdW-DF2 search for a saddle and its ends in our DFT code, with the learned potential PET-MAD choosing the steps, 2 runs (92 atoms): 1,015 to 1,061 s each on 16 vCPUs (Intel Xeon).", "rev-vdW-DF2 relaxation of a slab in our DFT code (84 atoms): 35 s on 16 vCPUs (AMD EPYC).", "rev-vdW-DF2 single point on a slab in our DFT code, with a search for lower electronic states, 3 runs (84 to 92 atoms): 18 to 288 s each on 16 vCPUs (AMD EPYC, Intel Xeon).", "r²SCAN+rVV10 single point on a slab in our DFT code, with a search for lower electronic states, 2 runs (84 to 92 atoms): 125 to 126 s each on 16 vCPUs (AMD EPYC).", "optB88-vdW single point on a slab in our DFT code, with a search for lower electronic states, 2 runs (84 to 92 atoms): 29 to 54 s each on 16 vCPUs (AMD EPYC).", "RPBE single point on a slab in our DFT code, with a search for lower electronic states, 2 runs (84 to 92 atoms): 28 to 140 s each on 16 vCPUs (AMD EPYC, Intel Xeon).", "searches for saddles and their ends with a learned potential, and not DFT (92 atoms): 18 s on one shared H100.", "rev-vdW-DF2 force constants of an adsorbate by finite differences in our DFT code, 2 runs (92 atoms): 1,448 to 1,757 s each on 16 vCPUs (Intel Xeon)."]}